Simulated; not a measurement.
{"formula": "Cu3VTe3S", "space_group": "R3m", "property": "point defect", "of": {"defect": "V on Cu's site"}, "method": {"name": "HSE06 supercell at one k-point, with the atoms held where r²SCAN left them after a search in PBEsol, and corrected for its size", "program": "VASP 6.6.1, with our DFT code for the band gap and the permittivities, and pydefect 0.10.1 for the correction"}, "notes": ["Charges from +4 to −2 were calculated, in a supercell of 48 atoms whose images lie 9.9 Å apart. There, at one mean-value k-point, away from Γ, VASP relaxed 38 defect structures with PBEsol, and then, with r²SCAN, the best at each charge that the defect held. A relaxation stops, often at its first step in the second functional, once it is predicted to gain under 4 meV more in the first or 8 meV in the second, and that gain is counted. One that runs out of steps may have up to 50 meV left. The size correction (after Kumagai and Oba) uses a static permittivity of 9.6 to 10.3 by axis.", "Only the nearest neighbours are listed, so longer bonds may be left out.", "The remaining notes are on the crystal's structure and ground state.", "r²SCAN puts Cu's and Ag's filled d levels too high, so such a compound's gap is typically 0.6 to 1.1 eV too narrow, and can close."], "caution": "Some of these results are doubtful; see the notes after them.", "structure": {"cell": {"a": 8.055, "c": 10.308}, "sites": [["Cu", "9b", 0.1599, 0.8401, 0], ["V", "3a", 0, 0, 0.1677], ["Te", "9b", 0.1727, 0.8273, 0.2496], ["S", "3a", 0, 0, 0.9538]], "relaxed_in": "r²SCAN", "starting_structure": "a calculated one, made by putting other elements into a structure from the Materials Project or the Crystallography Open Database and relaxing it with the learned potential PET-OMat"}, "values": {"host_band_gap_eV": 1.05}, "ground_state": {"method": "r²SCAN", "program": "our DFT code", "energy_above_hull_meV_per_atom": 3, "magnetic_order": "none"}, "notes_on_the_results": {"notes": ["VASP then ran HSE06 on four of the defect's structures and on the perfect cell, with the atoms held. Those are the states that were stable in r²SCAN or might become so, with any other spin that lay lowest in PBEsol but that neither of the two could hold, and the hybrid hasn't tested any other charge. The valence-band top is the perfect cell's highest level, moved by r²SCAN's step from its k-point to the true top, and the gap of 1.0 eV is HSE06's by our DFT code. These values leave out spin–orbit coupling, which narrows the ground state's gap by 0.04 eV.", "A charge of −2 isn't counted, since its last carriers may belong to the host, and stay near the defect only in so small a cell. But it may be a real state of the defect.", "As the Fermi level rises through the gap, the defect's charge seems to go from 0 to −2. (0/−2) isn't settled, and came out 0.59 eV above the valence-band top and 0.46 eV below the conduction-band bottom. It takes more than one electron at once, but there the charge −1 lies 0.04 eV higher, so near that a negative U isn't shown. No positive state was found to be stable in the gap (though the crossing (+1/0) lies only 0.07 eV inside the valence band).", "Counting from the valence-band top, the study from r²SCAN's energies, in the same gap, has (+1/0) at 0.26 eV; (0/−1) at 0.79 eV.", "At a charge of 0, with two unpaired electrons and 83% of the atoms' spin on three V, it has 1 S at 2.28 Å, 3 Te at 2.65 Å and 1 V at 2.78 Å, where Cu had 1 S at 2.28 Å, 3 Te at 2.57 Å and 1 V at 2.82 Å. At a charge of −2, with two unpaired electrons and 81% of the atoms' spin on four V, it has 1 S at 2.31 Å and 3 Te at 2.65 to 2.68 Å, where Cu had 1 S at 2.28 Å and 3 Te at 2.57 Å.", "Where V has a partly filled d or f shell, its levels are less sure, since its structures and spins come from semilocal functionals, and a hybrid too can misplace such a shell. At a charge of 0 and −2 the host's own atoms have taken moments in the hybrid, which the runs without spin lack. That can make it far too stable, so these levels and energies can't be trusted.", "In r²SCAN another spin lay about as low at a charge of 0 and −1. The hybrid may not have been run with that spin, so such a charge may be more stable than it seems here."], "on_the_method": {"known_error": "This sort of defect wasn't checked systematically, but donors' levels deeper than 0.1 eV were 0.3 eV from measured ones on average, and anion vacancies' 0.5 eV."}}, "run_times": {"this_property": ["Our DFT code, HSE06 single point with band energies (8 atoms, 108 k-points, bands at 5 k-points): 1.9 min on 16 vCPUs (Intel Xeon).", "Our DFT code, HSE06 single point (8 atoms, 108 k-points): 52 s on 16 vCPUs (Intel Xeon).", "Our DFT code, r²SCAN single point with band energies (8 atoms, 108 k-points, bands at 4 k-points): 13 s on 4 vCPUs (Intel Xeon).", "Our DFT code, r²SCAN DFPT Γ-point phonons, permittivity and Born charges with their ground state (8 atoms, 112 k-points, 250-point k-mesh for the density and further k-points of its own for the field's response): 66 s on 16 vCPUs (AMD EPYC).", "pydefect, finite-size charge corrections, 42 runs: 2 to 4 s each on 4 vCPUs, summing to 1.8 min.", "Its runs, timed or not, include those on the perfect crystal, and the semilocal search for the defect's structures."]}}